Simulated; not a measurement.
{"material": "amorphous SiO₂/largely crystalline HfO₂ with an oxide layer of 50% Ga and 50% Y", "family": "dipole layers between amorphous silica and largely crystalline hafnia", "design": {"dopant": "Ga", "codopant": "Y", "share": 50}, "added_cations_1e14_per_cm2": {"Ga": 3.63, "Y": 3.63}, "method": "Learned potentials made this structure. NEP89 quenched the two films, and PET-MAD relaxed them, and then, with every mass set to 25 u, melted the middle of the stack at 5000 K, held it at 3200 K for 4.5 ps, cooled it to 1400 K in 9 ps and then to 100 K, and relaxed it. r²SCAN at 500 eV (PAW, Γ point, dipole correction) then relaxed it for up to 12 steps, towards 0.12 eV/Å. Atoms tagged 0 stayed where the potentials put them, and those tagged 2 moved as one body. The undoped stacks' and crystalline oxides' values were calculated beforehand in the DFT code, with the same PAW files. A threshold shift is the vacuum step of a blank, which is the same stack with a layer of HfO₂, less this stack's.", "check_against_measurements": "This method missed its check: for six elements, differences between mean shifts were 0.32 V off, where 0.25 was allowed and predicting no change gives 0.44. That supports a large change's direction, and not its size. The other quantities are unchecked. No measured shift was compared for Ga. Measured with Y alone, in other stacks: −0.14 V for 0.1 nm of its oxide, and −0.22 V for 0.7 nm (Zheng et al., IEEE Transactions on Electron Devices, 2022).", "limits": "There is no silicon channel, gate metal or fixed charge, and the layer was put at the interface by hand. The potentials have no explicit long-range electrostatics. PET-MAD's energies favour large dipoles more than r²SCAN's do, so it probably exaggerates differences between layers. The slab's free faces can set its gap. The melt's height is fixed by an assumed volume for each oxide, which the added thickness mostly repeats.", "note": "This is one small glass. Its step scatters from glass to glass by 0.6 to 1.2 V, depending on the layer, so only the mean of many is a prediction. A state's shares are as the DFT code divides it among the atoms, and another division would give other shares.", "zero_of_the_shifts": "The blank only adds HfO₂ to HfO₂, which should shift nothing, yet its vacuum step lies 0.26 ± 0.05 V from that of the stack with no layer, for an unknown cause. So the zero of these shifts is unsure by about that much, and those from the blank were mostly more negative than the measured ones. This layer's mean shift is negative from the blank and positive from the stack with no layer, so the calculation doesn't show which way it moves a threshold.", "threshold_shift_of_all_cells_V": {"mean": -0.249, "standard_error": 0.071, "cells": 126, "mean_from_the_stack_with_no_layer": 0.009}, "r2SCAN": {"vacuum_step_hafnia_less_silica_eV": -0.993, "slab_gap_eV": 4.005, "highest_filled_state_shares": {"O": 0.93, "Si": 0.0, "Hf": 0.01, "Ga": 0.0, "Y": 0.06}, "lowest_empty_state_shares": {"O": 0.46, "Si": 0.0, "Hf": 0.45, "Ga": 0.08, "Y": 0.01}, "threshold_shift_V": 0.446, "largest_force_left_eV_per_angstrom": 0.106, "dopants": {"Ga": {"effective_coordination_number": 4.21, "oxygen_bond_angstrom": 1.876, "share_of_its_oxygens_on_Si": 0.29, "share_of_its_oxygens_on_Hf": 0.57}, "Y": {"effective_coordination_number": 5.09, "oxygen_bond_angstrom": 2.26, "share_of_its_oxygens_on_Si": 0.35, "share_of_its_oxygens_on_Hf": 0.55}}, "Si_O_Si_bridges": 44, "oxygens_on_one_Si": 8, "O_O_bonds": 0}, "structure_from_the_learned_potentials": {"cell_angstrom": [10.5, 10.5, 29.0], "elements": "O O Si Si O O O O O Si O O O Si Si Si O O Si O Si O O Si O Si O Si O O O O O O O Si Si O Si O Si Si Si O O O Si Si O Si O O O O Si O O Si O O O O O O Si O O O O O Si O Hf O O O O Hf Hf Hf O O O O O Hf O Hf O Hf O O O O Hf Hf O O Hf O O O Hf Hf Hf O O O O Hf O O Hf O O Hf Hf O O O O O O O O Hf O Hf O O O O Hf O O O Hf Hf O Hf O O Hf O Ga O Ga Y O O O O O O O Ga O Y Y Ga O Y O O", "tags": "01011100010100111110101100111011011000000010000101000001101110110101001122121222111121212111222212121112122211222112112212211112111212212221121211111111111111111111", "positions_angstrom": [[4.548, 9.423, 6.367], [9.862, 3.483, 9.423], [1.286, 8.733, 8.976], [0.551, 2.468, 9.899], [0.502, 0.998, 13.998], [4.814, 9.615, 12.202], [8.358, 1.677, 8.538], [8.595, 7.397, 7.831], [8.01, 4.345, 7.643], [4.478, 5.434, 10.201], [7.079, 8.586, 5.878], [0.087, 1.634, 11.241], [4.397, 6.359, 8.754], [4.321, 5.8, 7.258], [2.022, 0.837, 14.597], [4.212, 0.594, 12.378], [9.076, 8.769, 10.06], [5.963, 4.932, 13.683], [9.481, 5.979, 11.566], [0.946, 1.65, 8.52], [9.37, 7.398, 9.201], [2.76, 8.645, 8.289], [5.978, 1.458, 9.782], [1.612, 3.729, 14.521], [8.089, 6.135, 5.651], [7.242, 4.876, 6.298], [5.277, 1.597, 13.14], [4.515, 2.221, 9.813], [2.89, 0.4, 13.321], [6.336, 0.711, 5.396], [2.105, 0.09, 15.992], [3.028, 5.565, 10.99], [6.229, 2.314, 7.435], [2.513, 2.398, 14.935], [2.103, 4.022, 13.005], [0.662, 1.818, 6.909], [0.393, 9.435, 6.302], [3.767, 2.085, 8.369], [6.037, 2.273, 5.837], [2.039, 2.406, 6.333], [8.977, 3.139, 8.106], [6.831, 1.205, 8.435], [10.054, 1.025, 12.647], [0.237, 0.528, 6.003], [6.647, 10.227, 7.814], [4.456, 2.57, 5.696], [3.451, 2.866, 6.952], [10.174, 8.869, 11.266], [1.895, 8.942, 5.86], [1.84, 4.564, 11.496], [9.952, 2.892, 6.824], [6.951, 3.549, 5.326], [3.434, 4.455, 7.234], [9.718, 8.455, 5.708], [8.378, 7.651, 6.243], [4.705, 3.826, 9.991], [1.809, 3.358, 10.397], [3.227, 8.516, 6.715], [9.791, 9.939, 12.404], [0.325, 5.104, 11.605], [8.725, 1.703, 13.272], [3.613, 6.975, 6.387], [1.955, 4.822, 15.627], [5.725, 5.888, 11.137], [6.135, 9.835, 6.317], [8.9, 6.13, 10.058], [0.512, 7.299, 9.153], [10.035, 7.454, 12.064], [0.296, 9.447, 7.915], [5.799, 5.492, 6.692], [6.636, 5.822, 12.527], [1.1, 9.299, 10.515], [1.476, 0.3, 22.145], [5.311, 9.055, 21.665], [8.936, 8.791, 18.417], [0.108, 0.304, 23.617], [3.428, 5.998, 18.057], [9.313, 2.05, 23.245], [1.475, 7.3, 22.143], [9.313, 9.049, 23.247], [3.903, 1.954, 17.612], [1.4, 2.158, 17.946], [1.421, 9.013, 18.168], [10.251, 7.355, 15.254], [5.356, 7.303, 23.624], [7.575, 7.331, 18.136], [8.168, 0.3, 23.673], [4.947, 5.643, 19.535], [2.588, 2.05, 21.861], [0.056, 5.357, 19.587], [1.233, 3.763, 20.101], [7.062, 2.248, 15.098], [0.109, 7.303, 23.618], [8.168, 3.801, 23.672], [4.06, 9.049, 23.248], [6.725, 7.301, 22.15], [6.614, 2.086, 18.045], [0.061, 5.556, 21.66], [0.032, 2.146, 19.447], [7.836, 2.051, 21.861], [4.456, 4.228, 16.337], [1.278, 0.382, 19.922], [2.829, 4.042, 17.536], [1.476, 3.801, 22.144], [5.126, 9.18, 19.562], [8.167, 7.3, 23.674], [5.356, 0.302, 23.622], [7.837, 5.552, 21.86], [5.072, 0.184, 15.575], [5.093, 2.104, 19.422], [7.839, 9.05, 21.861], [5.357, 3.802, 23.624], [4.06, 5.55, 23.25], [8.333, 4.159, 16.355], [9.115, 2.196, 17.754], [4.061, 2.049, 23.25], [2.506, 0.418, 18.006], [1.0, 7.247, 19.938], [0.061, 9.055, 21.661], [5.31, 5.555, 21.666], [3.956, 3.852, 19.344], [0.108, 3.802, 23.616], [2.915, 3.801, 23.672], [9.208, 3.754, 19.738], [6.324, 5.565, 17.985], [7.771, 3.868, 18.338], [6.423, 3.846, 19.99], [6.725, 0.3, 22.15], [6.522, 0.268, 19.957], [6.499, 7.372, 19.934], [6.822, 7.338, 13.055], [2.916, 0.3, 23.672], [7.908, 0.346, 18.158], [0.061, 2.055, 21.659], [2.589, 9.051, 21.857], [3.951, 0.362, 19.593], [9.312, 5.55, 23.246], [6.724, 3.801, 22.15], [5.309, 2.056, 21.666], [8.949, 2.308, 15.634], [9.304, 0.444, 19.597], [2.915, 7.3, 23.671], [0.032, 9.219, 19.563], [2.588, 5.551, 21.859], [6.972, 1.073, 13.658], [8.983, 5.907, 18.377], [5.71, 8.708, 13.497], [8.755, 8.742, 15.028], [3.771, 1.388, 11.003], [3.941, 7.492, 19.96], [8.671, 0.228, 16.229], [3.853, 8.983, 17.816], [10.496, 3.507, 14.794], [7.176, 9.803, 13.839], [0.996, 5.081, 17.891], [2.608, 7.587, 18.611], [6.406, 9.203, 17.828], [10.226, 5.509, 16.119], [4.909, 2.244, 15.532], [5.015, 9.144, 16.391], [7.505, 7.272, 16.163], [5.785, 5.834, 15.602], [4.967, 7.876, 15.064], [8.227, 5.342, 12.358]]}, "structure_after_r2SCAN": {"cell_angstrom": [10.5, 10.5, 29.0], "elements": "O O Si Si O O O O O Si O O O Si Si Si O O Si O Si O O Si O Si O Si O O O O O O O Si Si O Si O Si Si Si O O O Si Si O Si O O O O Si O O Si O O O O O O Si O O O O O Si O Hf O O O O Hf Hf Hf O O O O O Hf O Hf O Hf O O O O Hf Hf O O Hf O O O Hf Hf Hf O O O O Hf O O Hf O O Hf Hf O O O O O O O O Hf O Hf O O O O Hf O O O Hf Hf O Hf O O Hf O Ga O Ga Y O O O O O O O Ga O Y Y Ga O Y O O", "tags": "01011100010100111110101100111011011000000010000101000001101110110101001122121222111121212111222212121112122211222112112212211112111212212221121211111111111111111111", "positions_angstrom": [[4.548, 9.423, 6.367], [9.862, 3.527, 9.399], [1.286, 8.733, 8.976], [0.605, 2.569, 9.835], [0.898, 1.238, 13.834], [5.159, 9.894, 12.042], [8.358, 1.677, 8.538], [8.595, 7.397, 7.831], [8.01, 4.345, 7.643], [4.483, 5.511, 10.171], [7.079, 8.586, 5.878], [0.237, 1.74, 11.177], [4.397, 6.359, 8.754], [4.321, 5.8, 7.258], [2.406, 1.28, 14.462], [4.543, 0.862, 12.277], [9.128, 8.86, 10.076], [5.894, 5.08, 13.684], [9.446, 6.08, 11.561], [0.946, 1.65, 8.52], [9.368, 7.475, 9.208], [2.76, 8.645, 8.289], [5.986, 1.514, 9.767], [1.875, 4.186, 14.322], [8.089, 6.135, 5.651], [7.242, 4.876, 6.298], [5.632, 1.953, 12.814], [4.545, 2.311, 9.78], [3.364, 0.632, 13.376], [6.336, 0.711, 5.396], [2.534, 0.742, 15.93], [3.0, 5.789, 10.809], [6.229, 2.314, 7.435], [2.82, 2.879, 14.655], [2.299, 4.358, 12.784], [0.662, 1.818, 6.909], [0.393, 9.435, 6.302], [3.767, 2.085, 8.369], [6.037, 2.273, 5.837], [2.039, 2.406, 6.333], [8.977, 3.139, 8.106], [6.831, 1.205, 8.435], [10.292, 1.21, 12.627], [0.237, 0.528, 6.003], [6.647, 10.227, 7.814], [4.456, 2.57, 5.696], [3.451, 2.866, 6.952], [10.227, 8.962, 11.295], [1.895, 8.942, 5.86], [1.838, 4.778, 11.307], [9.952, 2.892, 6.824], [6.951, 3.549, 5.326], [3.434, 4.455, 7.234], [9.718, 8.455, 5.708], [8.378, 7.651, 6.243], [4.721, 3.914, 9.957], [1.826, 3.551, 10.236], [3.227, 8.516, 6.715], [10.014, 10.091, 12.439], [0.296, 5.211, 11.524], [9.025, 1.887, 13.336], [3.613, 6.975, 6.387], [2.276, 5.328, 15.354], [5.72, 5.975, 11.113], [6.135, 9.835, 6.317], [8.83, 6.243, 10.076], [0.512, 7.299, 9.153], [10.006, 7.547, 12.085], [0.296, 9.447, 7.915], [5.799, 5.492, 6.692], [6.595, 5.896, 12.495], [1.149, 9.306, 10.509], [1.926, 1.282, 21.869], [5.761, 10.036, 21.39], [9.398, 9.69, 18.194], [0.557, 1.286, 23.342], [3.825, 6.905, 17.85], [9.763, 3.032, 22.969], [1.925, 8.282, 21.868], [9.763, 10.03, 22.972], [4.372, 2.828, 17.339], [1.872, 3.116, 17.691], [1.897, 9.937, 17.986], [10.779, 8.152, 15.106], [5.806, 8.285, 23.348], [8.024, 8.253, 17.866], [8.618, 1.282, 23.397], [5.375, 6.584, 19.281], [3.038, 3.032, 21.585], [0.499, 6.324, 19.302], [1.694, 4.749, 19.803], [7.326, 3.024, 14.771], [0.558, 8.285, 23.342], [8.617, 4.783, 23.396], [4.51, 10.031, 22.973], [7.174, 8.282, 21.874], [7.087, 3.018, 17.832], [0.51, 6.538, 21.384], [0.474, 3.111, 19.164], [8.286, 3.032, 21.586], [4.849, 5.104, 16.172], [1.73, 1.357, 19.656], [3.219, 4.931, 17.344], [1.925, 4.782, 21.868], [5.586, 10.104, 19.308], [8.617, 8.281, 23.398], [5.806, 1.284, 23.346], [8.286, 6.533, 21.585], [5.714, 1.095, 15.306], [5.536, 3.047, 19.145], [8.288, 10.032, 21.586], [5.806, 4.784, 23.348], [4.51, 6.532, 22.974], [8.565, 5.056, 16.031], [9.55, 3.152, 17.484], [4.511, 3.031, 22.975], [2.984, 1.351, 17.834], [1.438, 8.192, 19.69], [0.511, 10.036, 21.385], [5.76, 6.537, 21.39], [4.405, 4.767, 19.11], [0.557, 4.784, 23.34], [3.365, 4.783, 23.396], [9.666, 4.702, 19.48], [6.73, 6.527, 17.722], [8.214, 4.814, 18.088], [6.871, 4.832, 19.712], [7.175, 1.281, 21.874], [6.984, 1.203, 19.7], [6.945, 8.321, 19.675], [6.758, 7.388, 13.114], [3.366, 1.282, 23.396], [8.316, 1.28, 17.988], [0.51, 3.037, 21.383], [3.039, 10.032, 21.582], [4.42, 1.305, 19.394], [9.762, 6.532, 22.97], [7.174, 4.783, 21.874], [5.759, 3.038, 21.39], [9.153, 3.088, 15.38], [9.772, 1.399, 19.342], [3.365, 8.282, 23.395], [0.481, 10.168, 19.316], [3.038, 6.532, 21.584], [7.086, 1.381, 13.863], [9.398, 6.784, 18.094], [6.054, 9.046, 13.36], [9.343, 9.61, 14.915], [3.791, 1.553, 10.99], [4.379, 8.445, 19.706], [8.984, 1.094, 16.05], [4.333, 9.956, 17.586], [10.77, 4.036, 14.542], [7.513, 10.104, 13.729], [1.408, 6.039, 17.588], [3.064, 8.524, 18.342], [6.871, 10.111, 17.582], [10.616, 6.284, 15.843], [5.185, 3.268, 15.052], [5.496, 10.053, 16.148], [8.024, 8.12, 15.91], [6.322, 6.566, 15.411], [5.346, 8.6, 15.057], [8.199, 5.438, 12.37]]}, "run_times": ["melt and quench of 2 cells with the learned potential PET-MAD, 64 runs (164 atoms): 1,965 to 5,488 s each on 4 vCPUs (AMD EPYC, Intel Xeon).", "r²SCAN relaxation, 127 runs (164 atoms): 103 to 983 s each on 16 vCPUs (AMD EPYC, Intel Xeon).", "HSE06 single point, 4 runs (164 atoms): 441 to 606 s each on 16 vCPUs (AMD EPYC)."]}